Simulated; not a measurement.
{"formula": "La12Ni6O25", "space_group": "C222", "property": "band gap", "method": {"name": "HSE06, without phonons or spin–orbit coupling", "program": "dft", "known_error": "In our tests HSE06 left no gap in two magnets that are measured to have one of about 1 eV or more."}, "notes": ["The calculation keeps the crystal's symmetry, so it could miss a gap that needs orbitals or charges to order, or atoms to pair.", "The remaining notes are on the crystal's structure and ground state.", "r²SCAN+U can choose the wrong magnetic order, or give one to a crystal that really has none."], "caution": "The crystal's structure or ground state is in some doubt; see the notes after the results.", "structure": {"cell": {"a": 5.522, "b": 38.131, "c": 5.446}, "sites": [["La", "8l", 0.2378, 0.1294, 0.7581], ["La", "8l", 0.2393, 0.2959, 0.251], ["La", "8l", 0.2487, 0.465, 0.7515], ["Ni", "4k", 0.25, 0.25, 0.7494], ["Ni", "8l", 0.2448, 0.4172, 0.2551], ["O", "2a", 0, 0, 0], ["O", "4g", 0, 0.0816, 0], ["O", "4g", 0, 0.2465, 0], ["O", "4g", 0, 0.4135, 0], ["O", "4h", 0, 0.084, 0.5], ["O", "4h", 0, 0.2462, 0.5], ["O", "4h", 0, 0.4059, 0.5], ["O", "8l", 0.1888, 0.4707, 0.3015], ["O", "8l", 0.2083, 0.1442, 0.2304], ["O", "8l", 0.2079, 0.3078, 0.7431]], "relaxed_in": "r²SCAN+U (U = 2.4 eV on Ni)", "starting_structure": "a calculated one from the Materials Project"}, "values": {"band_gap_eV": 0.0, "sizes_of_the_largest_moments_within_atomic_spheres_μB": {"Ni": 1.55}}, "ground_state": {"method": "r²SCAN+U", "program": "dft", "energy_above_hull_meV_per_atom": 24, "band_gap_eV": 0.0, "magnetic_order": "ferrimagnetic", "kind_of_order_is_decided_in_this_method": false}, "notes_on_the_results": {"notes": ["Neither spin has a gap at the Fermi level in HSE06.", "The remaining notes are on the crystal's structure and ground state.", "The crystal's relaxation began in space group P1 with 43 atoms in the primitive cell, and ended within 0.03 Å of the higher symmetry of space group C222.", "The magnetic order is undecided, since the lowest states are too close to rank with confidence.", "The ground state's Fermi level lies about 1.5 eV below a gap of about 0.7 eV, with 2 holes between them for every 43 atoms.", "The crystal comes out as a metal with its U, which suits insulators: a U favours moments, and an order of charges or orbitals that would open a gap can be missed."]}, "run_times": {"this_property": ["HSE06 single point with band energies, 2 runs (43 atoms, 18 k-points, bands at 10 k-points, spin-polarised): 37 to 40 min each on 32 vCPUs (AMD EPYC).", "PBEsol+U single point, 2 runs (43 atoms, 9 k-points, spin-polarised): 40 to 59 s each on 4 vCPUs (AMD EPYC).", "PBEsol+U search for the lowest filling of the orbitals (43 atoms, 9 k-points, spin-polarised, light settings): 9.1 min on 16 vCPUs (AMD EPYC).", "Together these used 44 vCPU-hours."]}}